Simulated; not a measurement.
{"formula": "BaRu2Ge2", "space_group": "Fddd", "property": "plasma frequency and Fermi velocity", "method": {"name": "r²SCAN", "program": "The DFT code and BoltzTraP2 26.3.1", "known_error": "In our tests on 28 metals, its plasma frequencies missed the measured ones by 13% in the median and were mostly too high, most of all in the magnets Fe and FeSn, at 1.7 and 2.6 times the measured."}, "notes": ["BoltzTraP2 interpolated the bands from 450 irreducible k-points. The sums over the Fermi surface are at 300 K, without spin–orbit coupling. The plasma frequency is Drude's, unscreened. All electrons are taken to have one mean free path λ, which isn't calculated. Correlations that make electrons heavier are left out."], "values": {"plasma_frequency_eV": 1.65, "rms_fermi_velocity_1e5_m_per_s": 2.77, "resistivity_times_mean_free_path_1e-16_ohm_m2": 55.1, "lowest_plasma_frequency_eV": 1.18, "highest_plasma_frequency_eV": 1.98, "resistivity_times_mean_free_path_along_best_axis_1e-16_ohm_m2": 37.7, "resistivity_times_mean_free_path_along_worst_axis_1e-16_ohm_m2": 97.6}, "structure": {"origin_choice": 2, "cell": {"a": 6.479, "b": 10.573, "c": 12.608}, "sites": [["Ba", "8a", 0.125, 0.125, 0.125], ["Ru", "16g", 0.125, 0.125, 0.5011], ["Ge", "16f", 0.125, 0.4487, 0.125]], "relaxed_in": "r²SCAN", "starting_structure": "a calculated one from the Materials Project"}, "ground_state": {"method": "r²SCAN", "program": "dft", "energy_above_hull_meV_per_atom": 0, "magnetic_order": "none"}, "notes_on_the_results": {"notes": ["The plasma frequency is 1.98 eV along b, 1.69 along a and 1.18 along c, with a root mean square of 1.65.", "The resistivity times λ is 37.7 × 10⁻¹⁶ Ω m² along b, 56.7 along a and 97.6 along c, with a harmonic mean of 55.1."]}, "run_times": {"this_property": ["r²SCAN single point with band energies, 5 runs (10 atoms, 192 k-points): from 6 s (bands at 71 k-points) to 20 s (bands at 450 k-points) on 16 vCPUs (AMD EPYC), summing to 65 s.", "BoltzTraP2, band interpolation and Boltzmann transport, 3 runs (10 atoms, 4 bands): from 3 s (71 irreducible k-points) to 3 s (450 irreducible k-points) on 4 vCPUs (AMD EPYC), summing to 9 s.", "Together these used 18 vCPU-minutes."]}}